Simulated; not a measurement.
{"series": "Core levels of the products of the adsorption of the compounds M(NMe2)4 on β-Si₃N₄(0001) with 6.0 OH and 6.0 NH per nm²", "what_changes": "the central atom M", "about": "These values are gathered from the members' own records, and the series may have further members that aren't given here. A pair of members is compared in the methods that have both. The methods disagree on it if two put it in opposite orders, each by more than any stated margin, and it's otherwise too close to tell if one is within that margin. Signs are counted likewise. A percentage is null where the mean size is within the margin. Agreement between methods doesn't show that they're right.", "quantities": [{"quantity": "shift of the named atom's line from the free molecule's, in eV", "methods_and_checks": ["Plane-wave PAW DFT in VASP 6.6.1, as the difference of total energies with and without a core hole, corrected on a surface for the hole's periodic images. Each functional takes the same structure, which r²SCAN+rVV10 in our DFT code relaxed, mostly from a learned potential's proposal. Each element's binding energies are tied to one measured line, so the functionals' agreement on their size shows little, and it's their changes between members that test them. The runs have a frozen core, and on our test molecules r²SCAN's 2p shifts of Al, Si, P and S were on average 6 to 7% larger than all-electron PySCF's, by up to 0.6 eV, and some metals' were off by as large a share or more. A small shift whose initial- and final-state parts nearly cancel can be off by a larger one. A member with unlike atoms of an element gives the sort that its note names. Unless the quantity names an element, that atom can be of another element from one member to the next, as the one that binds comes first. Outside metals each face has its own zero, its vacuum level, so a change of binding energy between faces includes that of their potentials, and spectra wouldn't show it as it stands. Members can differ in their site and coverage, and their own records have the known errors."], "members": [{"member": "Ti(NMe2)4", "note": "2p3/2 of Ti in C8H25N4Ti, bonded to 4 N, and to O of the surface; counted from free Ti(NMe2)4's Ti bonded to 4 N; its sort is unchecked against measurements", "r²SCAN": 0.66, "HSE06": 0.67, "PBEsol": 0.61}, {"member": "Zr(NMe2)4", "note": "3d5/2 of Zr in C8H25N4Zr, bonded to 4 N, and to O of the surface; counted from free Zr(NMe2)4's Zr bonded to 4 N; its sort is unchecked against measurements", "r²SCAN": 1.11, "HSE06": 1.13, "PBEsol": 1.06}, {"member": "Hf(NMe2)4", "note": "4f7/2 of Hf in C8H25HfN4, bonded to 4 N, and to O of the surface; counted from free Hf(NMe2)4's Hf bonded to 4 N; its sort is unchecked against measurements", "r²SCAN": 0.46, "HSE06": 0.48, "PBEsol": 0.41}], "agreement": {"margin": 0.1, "all methods": {"on_each_member's_sign": {"agree": 3, "disagree": 0}, "on_each_pair's_order": {"agree": 3, "disagree": 0}}, "HSE06 against r²SCAN": {"on_each_member's_sign": {"agree": 3, "disagree": 0}, "on_each_pair's_order": {"agree": 3, "disagree": 0}, "mean_difference": 0.0167, "mean_absolute_difference_as_percent_of_the_mean_size": 2.2, "mean_absolute_difference_in_changes_between_members_as_percent_of_their_mean_size": 1.5}, "PBEsol against r²SCAN": {"on_each_member's_sign": {"agree": 3, "disagree": 0}, "on_each_pair's_order": {"agree": 3, "disagree": 0}, "mean_difference": -0.05, "mean_absolute_difference_as_percent_of_the_mean_size": 6.7, "mean_absolute_difference_in_changes_between_members_as_percent_of_their_mean_size": 0.0}}}, {"quantity": "N 1s binding energy from the clean face's vacuum level, in eV", "methods_and_checks": ["Plane-wave PAW DFT in VASP 6.6.1, as the difference of total energies with and without a core hole, corrected on a surface for the hole's periodic images. Each functional takes the same structure, which r²SCAN+rVV10 in our DFT code relaxed, mostly from a learned potential's proposal. Each element's binding energies are tied to one measured line, so the functionals' agreement on their size shows little, and it's their changes between members that test them. The runs have a frozen core, and on our test molecules r²SCAN's 2p shifts of Al, Si, P and S were on average 6 to 7% larger than all-electron PySCF's, by up to 0.6 eV, and some metals' were off by as large a share or more. A small shift whose initial- and final-state parts nearly cancel can be off by a larger one. A member with unlike atoms of an element gives the sort that its note names. Unless the quantity names an element, that atom can be of another element from one member to the next, as the one that binds comes first. Outside metals each face has its own zero, its vacuum level, so a change of binding energy between faces includes that of their potentials, and spectra wouldn't show it as it stands. Members can differ in their site and coverage, and their own records have the known errors."], "members": [{"member": "Ti(NMe2)4", "note": "1s of N in C8H25N4Ti, bonded to 2 C and Ti; its sort is unchecked against measurements", "r²SCAN": 402.91, "HSE06": 402.94, "PBEsol": 403.05}, {"member": "Zr(NMe2)4", "note": "1s of N in C8H25N4Zr, bonded to H, 2 C and Zr; its sort is unchecked against measurements", "r²SCAN": 405.84, "HSE06": 405.95, "PBEsol": 405.87}, {"member": "Hf(NMe2)4", "note": "1s of N in C8H25HfN4, bonded to H, 2 C and Hf; its sort is unchecked against measurements", "r²SCAN": 405.75, "HSE06": 405.86, "PBEsol": 405.77}], "agreement": {"margin": 0.1, "all methods": {"on_each_member's_sign": {"agree": 3, "disagree": 0}, "on_each_pair's_order": {"agree": 2, "disagree": 0, "too_close_to_tell": 1}}, "HSE06 against r²SCAN": {"on_each_member's_sign": {"agree": 3, "disagree": 0}, "on_each_pair's_order": {"agree": 2, "disagree": 0, "too_close_to_tell": 1}, "mean_difference": 0.0833, "mean_absolute_difference_as_percent_of_the_mean_size": 0.0, "mean_absolute_difference_in_changes_between_members_as_percent_of_their_mean_size": 2.7}, "PBEsol against r²SCAN": {"on_each_member's_sign": {"agree": 3, "disagree": 0}, "on_each_pair's_order": {"agree": 2, "disagree": 0, "too_close_to_tell": 1}, "mean_difference": 0.0633, "mean_absolute_difference_as_percent_of_the_mean_size": 0.0, "mean_absolute_difference_in_changes_between_members_as_percent_of_their_mean_size": 4.1}}}, {"quantity": "C 1s binding energy from the clean face's vacuum level, in eV", "methods_and_checks": ["Plane-wave PAW DFT in VASP 6.6.1, as the difference of total energies with and without a core hole, corrected on a surface for the hole's periodic images. Each functional takes the same structure, which r²SCAN+rVV10 in our DFT code relaxed, mostly from a learned potential's proposal. Each element's binding energies are tied to one measured line, so the functionals' agreement on their size shows little, and it's their changes between members that test them. The runs have a frozen core, and on our test molecules r²SCAN's 2p shifts of Al, Si, P and S were on average 6 to 7% larger than all-electron PySCF's, by up to 0.6 eV, and some metals' were off by as large a share or more. A small shift whose initial- and final-state parts nearly cancel can be off by a larger one. A member with unlike atoms of an element gives the sort that its note names. Unless the quantity names an element, that atom can be of another element from one member to the next, as the one that binds comes first. Outside metals each face has its own zero, its vacuum level, so a change of binding energy between faces includes that of their potentials, and spectra wouldn't show it as it stands. Members can differ in their site and coverage, and their own records have the known errors."], "members": [{"member": "Ti(NMe2)4", "note": "1s of C in C8H25N4Ti, bonded to 3 H and N; its sort is unchecked against measurements", "r²SCAN": 290.76, "HSE06": 290.78, "PBEsol": 290.72}, {"member": "Zr(NMe2)4", "note": "1s of C in C8H25N4Zr, bonded to 3 H and N; its sort is unchecked against measurements", "r²SCAN": 291.03, "HSE06": 291.05, "PBEsol": 290.98}, {"member": "Hf(NMe2)4", "note": "1s of C in C8H25HfN4, bonded to 3 H and N; the mean of 6 at 290.69 and 2 at 291.43 in r²SCAN; its sort is unchecked against measurements", "r²SCAN": 290.88, "HSE06": 290.91, "PBEsol": 290.82}], "agreement": {"margin": 0.1, "all methods": {"on_each_member's_sign": {"agree": 3, "disagree": 0}, "on_each_pair's_order": {"agree": 2, "disagree": 0, "too_close_to_tell": 1}}, "HSE06 against r²SCAN": {"on_each_member's_sign": {"agree": 3, "disagree": 0}, "on_each_pair's_order": {"agree": 3, "disagree": 0}, "mean_difference": 0.0233, "mean_absolute_difference_as_percent_of_the_mean_size": 0.0, "mean_absolute_difference_in_changes_between_members_as_percent_of_their_mean_size": 3.7}, "PBEsol against r²SCAN": {"on_each_member's_sign": {"agree": 3, "disagree": 0}, "on_each_pair's_order": {"agree": 2, "disagree": 0, "too_close_to_tell": 1}, "mean_difference": -0.05, "mean_absolute_difference_as_percent_of_the_mean_size": 0.0, "mean_absolute_difference_in_changes_between_members_as_percent_of_their_mean_size": 7.4}}}]}